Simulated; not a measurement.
{"formula": "Mg2SnGeP4", "space_group": "I-4", "property": "infrared spectrum", "method": {"name": "r²SCAN, from the harmonic vibrations at Γ and the Born charges", "program": "dft", "known_error": "In our tests of r²SCAN on 200 measured infrared and Raman lines of 41 crystals, half of the frequencies were within 1.6% and nine in ten within 7%, soft ones worst, but no intensity was compared with a measurement."}, "notes": ["By symmetry, the optical modes are 3A, seen in Raman spectra alone; and 6B + 6E, seen in both Raman and infrared spectra.", "The lines are at their harmonic, transverse frequencies. Stability away from Γ wasn't calculated. Only some are described one by one, mostly the strongest. Intensities are areas, averaged over directions and for a mole of the formula as it's written. A relative one has the largest as 100. Brackets give the direction of the field that is absorbed. Only the main shares of the kinetic energy are given. A line with no motion named may still stretch bonds.", "The values leave out spin–orbit coupling.", "The remaining notes are on the crystal's structure and ground state.", "The gap in r²SCAN is typically 20 to 30% too narrow, by our tests."], "caution": "Some of these results are doubtful; see the notes after them.", "structure": {"cell": {"a": 5.828, "c": 11.08}, "sites": [["Mg", "2a", 0, 0, 0], ["Mg", "2c", 0, 0.5, 0.25], ["Sn", "2b", 0, 0, 0.5], ["Ge", "2d", 0, 0.5, 0.75], ["P", "8g", 0.2329, 0.2652, 0.6309]], "relaxed_in": "r²SCAN", "starting_structure": "a calculated one from the Open Quantum Materials Database"}, "values": {"infrared_active_lines": 12, "strongest_line_cm-1": 349, "its_intensity_km_per_mol": 1023, "total_intensity_km_per_mol": 3098, "highest_polar_longitudinal_frequency_cm-1": 404, "lines": [{"frequency_cm-1": 101, "symmetry": "E (⊥ c)", "relative_intensity": 0, "raman_active": true, "kinetic_energy": "Sn 32%, P 30%, Ge 20%"}, {"frequency_cm-1": 251, "symmetry": "E (⊥ c)", "relative_intensity": 3, "raman_active": true, "kinetic_energy": "Mg 57%, Ge 22%"}, {"frequency_cm-1": 329, "symmetry": "E (⊥ c)", "relative_intensity": 13, "raman_active": true, "kinetic_energy": "P 59%, Mg 35%"}, {"frequency_cm-1": 336, "symmetry": "B (∥ c)", "relative_intensity": 74, "raman_active": true, "kinetic_energy": "P 56%, Mg 36%"}, {"frequency_cm-1": 349, "symmetry": "E (⊥ c)", "relative_intensity": 100, "raman_active": true, "kinetic_energy": "P 62%, Mg 30%"}, {"frequency_cm-1": 364, "symmetry": "B (∥ c)", "relative_intensity": 4, "raman_active": true, "kinetic_energy": "P 81%", "motion": "stretches Ge–P"}, {"frequency_cm-1": 365, "symmetry": "E (⊥ c)", "relative_intensity": 94, "raman_active": true, "kinetic_energy": "P 66%, Mg 17%, Ge 16%", "motion": "stretches Ge–P"}, {"frequency_cm-1": 381, "symmetry": "B (∥ c)", "relative_intensity": 12, "raman_active": true, "kinetic_energy": "P 70%, Mg 27%"}], "all_absorbing_lines_cm-1": [101, 123, 144, 144, 251, 266, 329, 336, 349, 364, 365, 381], "their_relative_intensities": [0, 2, 1, 0, 3, 0, 13, 74, 100, 4, 94, 12]}, "ground_state": {"method": "r²SCAN", "program": "dft", "energy_above_hull_meV_per_atom": 7, "magnetic_order": "none"}, "notes_on_the_results": {"notes": ["The second strongest line, at 365 cm⁻¹, is 94% as strong as the strongest, so a small error could make them change places.", "The Born charges, as means over directions and each element's atoms, are 1.90 for Mg, 2.58 for Sn, 2.35 for Ge and −2.18 for P."]}, "run_times": {"this_property": ["r²SCAN DFPT Γ-point phonons, permittivity and Born charges with their ground state (8 atoms, 75 k-points, 672-point k-mesh for the field's response in a reduced basis): 3.6 min on 16 vCPUs (AMD EPYC)."]}}